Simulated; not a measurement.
{"series": "Loss of X from TiEtX3 as a radical, in the gas", "what_changes": "the ligand X", "about": "These values are gathered from the members' own records, and the series may have further members that aren't given here. A pair of members is compared in the methods that have both. The methods disagree on it if two put it in opposite orders, each by more than any stated margin, and it's otherwise too close to tell if one is within that margin. Signs are counted likewise. A percentage is null where the mean size is within the margin. Agreement between methods doesn't show that they're right.", "quantities": [{"quantity": "the reaction's enthalpy at 298 K, in kJ/mol", "methods_and_checks": ["Single points, in Gaussian bases, on PBE0-D3(BJ) structures, with shared vibrational and spin–orbit terms. CCSD(T) is in a triple-zeta basis, with MP2's correction to quadruple zeta. A member may never have been made. The check that follows covers only the members that are marked as within it. On 30 measured transition metals' bond enthalpies (nearly all to F, Cl or methyl, and none of them to Zr or Hf), ωB97M-V is off by a mean of 18 kJ/mol (4.8%), and passes the marks that were set beforehand."], "members": [{"member": "TiEtCl3 (X = Cl)", "note": "It's within the check.", "ωB97M-V": 396.5, "PBE0-D3(BJ)": 405.9, "r²SCAN-D4": 434.8, "ωB97M(2)": 416.3, "CCSD(T)": 413.8}, {"member": "TiEt(NMe2)3 (X = NMe2, dimethylamido)", "note": "ωB97M-V's reaction energy is 33 kJ/mol below CCSD(T)'s 376 (both electronic), so the main value is unsure.", "ωB97M-V": 330.9, "PBE0-D3(BJ)": 327.2, "r²SCAN-D4": 334.7, "ωB97M(2)": 355.7, "CCSD(T)": 364.1}, {"member": "TiEt(OMe)3 (X = OMe, methoxo)", "note": "ωB97M-V's reaction energy is 31 kJ/mol below CCSD(T)'s 457 (both electronic), so the main value is unsure.", "ωB97M-V": 410.2, "PBE0-D3(BJ)": 408.9, "r²SCAN-D4": 429.3, "ωB97M(2)": 432.0, "CCSD(T)": 441.4}], "agreement": {"margin": 4.0, "all methods": {"on_each_member's_sign": {"agree": 3, "disagree": 0}, "on_each_pair's_order": {"agree": 2, "disagree": 1}}, "PBE0-D3(BJ) against ωB97M-V": {"on_each_member's_sign": {"agree": 3, "disagree": 0}, "on_each_pair's_order": {"agree": 2, "disagree": 0, "too_close_to_tell": 1}, "mean_difference": 1.47, "mean_absolute_difference_as_percent_of_the_mean_size": 1.3, "mean_absolute_difference_in_changes_between_members_as_percent_of_their_mean_size": 16.5}, "r²SCAN-D4 against ωB97M-V": {"on_each_member's_sign": {"agree": 3, "disagree": 0}, "on_each_pair's_order": {"agree": 2, "disagree": 1}, "mean_difference": 20.4, "mean_absolute_difference_as_percent_of_the_mean_size": 5.4, "mean_absolute_difference_in_changes_between_members_as_percent_of_their_mean_size": 43.5}, "ωB97M(2) against ωB97M-V": {"on_each_member's_sign": {"agree": 3, "disagree": 0}, "on_each_pair's_order": {"agree": 3, "disagree": 0}, "mean_difference": 22.1, "mean_absolute_difference_as_percent_of_the_mean_size": 5.8, "mean_absolute_difference_in_changes_between_members_as_percent_of_their_mean_size": 6.3}, "CCSD(T) against ωB97M-V": {"on_each_member's_sign": {"agree": 3, "disagree": 0}, "on_each_pair's_order": {"agree": 3, "disagree": 0}, "mean_difference": 27.2, "mean_absolute_difference_as_percent_of_the_mean_size": 7.2, "mean_absolute_difference_in_changes_between_members_as_percent_of_their_mean_size": 20.1}}}, {"quantity": "the length of the bond that breaks, in Å", "methods_and_checks": ["Relaxed in PBE0-D3(BJ), in the DFT code. On 33 measured gas-phase bond lengths, PBE0-D3(BJ) is off by a mean of 0.009 Å (0.5%), and passes the marks that were set beforehand."], "members": [{"member": "TiEtCl3 (X = Cl)", "PBE0-D3(BJ)": 2.183}, {"member": "TiEt(NMe2)3 (X = NMe2, dimethylamido)", "PBE0-D3(BJ)": 1.891}, {"member": "TiEt(OMe)3 (X = OMe, methoxo)", "PBE0-D3(BJ)": 1.782}]}]}